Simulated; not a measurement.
{"property": "formation energy and charge levels of a defect in a 2D semiconductor or insulator", "host": "monolayer MoSe₂ (2H)", "formula": "MoSe2", "defect": "an adatom of Nb", "symbol": "Nb_ad", "series": ["Adatoms on monolayer MoSe₂, with what is put in changing", "Monolayers with Nb as an adatom, with the host changing"], "method": "Plane-wave PAW DFT in our DFT code, on a free-standing monolayer that repeats only in its plane, with no symmetry and no vibrations. r²SCAN+rVV10 made 125 rough relaxations in a cell of 48 sites at one k-point, from different sites, remade bonds, random moves and net spins, and from the lowest neutral shapes among 120 relaxations in a learned potential. The search had no starts from the learned potential PET-MAD. In 3,051 other cases its starts gave a neutral form over 0.1 eV (4% of a typical gap) below the other first starts' in 1.0%, and such a form of another defect in 2.4%. That test covered only neutral states. r²SCAN+rVV10 relaxed the lowest few at each charge in the main cell of 108 sites at Γ, and HSE06, which has no dispersion here, relaxed the lowest few of those, and each charge's shape at the next. r²SCAN+rVV10 also tried HSE06's lowest. rev-vdW-DF2 relaxed only r²SCAN+rVV10's lowest, or failing that HSE06's. Each of these three functionals has its own lattice, which is held. Forces were brought under 0.025 eV/Å. The charges from −2 to +2 were tried. The screened hybrid is a single point on HSE06's structure. It is r²SCAN with a share of exact exchange that follows the sheet's calculated screening, from 6% at short range to 100% at long range. Spin–orbit coupling is only in the values that name it, which are single points with any moment along the normal. Each listed charge's lowest state in the main cell was tested by our DFT code's search for lower electronic states. A charged cell is corrected to a lone defect by our own form of the dielectric-slab correction (after Komsa and others, Phys. Rev. X 4, 031044), with r²SCAN+rVV10's static polarisabilities and the far atoms' potentials.", "lab_check_and_known_error": "This kind missed its lab check for levels, sites and ionisation energies, and passed it for the type of doping. The levels were measured by tunnelling in Mo and W dichalcogenides on substrates, while these sheets are free, and are themselves uncertain by 0.1 to 0.35 eV. With spin–orbit shifts added, HSE06's one-electron levels missed 21 measured depths by 0.30 eV on average (14% of the gap, against a mark of 10%), mostly by being shallower, and ordered 87% of clearly different pairs rightly. Its charge transition levels missed 12 by 0.29 eV (15%), the screened hybrid's by 0.27 (14%), and both ordered only 55% rightly. HSE06 had the measured type of doping in 24 of 26 cases, and the site, shape or spin in 10 of 14, some of them measured on thicker crystals, and two hosts' ionisation energies missed by 3% on average. Before doubtful measurements were set aside those were 25 of 29, 10 of 15 and, for three hosts, 6%. No formation energy was checked against a measurement. In r²SCAN+rVV10, and mostly in Mo and W dichalcogenides, a cell about twice as large moved formation energies and levels by 0.02 eV on average (under 1% of the mean energy or gap), though a shallow carrier's can move by 0.2. In that functional VASP repeated 49 formation energies to 0.02 eV on average (0.7% of their mean size), and 99 levels to under 0.01 eV (0.3% of the gap). In 59 cases from across this kind, a search with three times the starts found an HSE06 state that was over 0.1 eV lower (4% of a typical gap) at 10 of 195 charges, by up to 0.85 eV, though at none in a Mo or W dichalcogenide.", "definitions": "A defect counts as named while its guests stay near their sites and no other atom leaves its own by most of a bond. Other defects of the same atoms, such as swaps, weren't searched in full. Charge transition levels are thermodynamic, between the lowest shapes and spins found at each charge, and include the weakly screened energy of charging a sheet in vacuum. Of the band gaps, only the screened hybrid's and G₀W₀'s have that energy too, so a level just beyond another method's edge (a negative depth) can be inside a free sheet's gap. The screened hybrid's depths can be a few tenths of an eV too large, as its gap is mostly wider than G₀W₀'s and lacks spin–orbit coupling. A substrate or a dielectric would narrow the gap, and make donors and acceptors shallower. A carrier spreads over the cell if its mean weight on the outer half of the atoms is over 60% of that on all. A charge that is only such a carrier isn't counted, and a method that doesn't hold a charge has no value for its levels. A defect that is positive at mid-gap acts as a donor, and one that is negative as an acceptor, while a neutral one may still be a deep trap. There two charges are given where a level lies within 0.1 eV, and a neutral defect's spread carrier counts as given up. The screening length is 2π times the in-plane polarisability. One-electron levels are Kohn–Sham eigenvalues above that method's valence band, aligned by the far atoms with no charge correction. They're among the ten bands on either side of the last filled one, less those that spread over the cell. Without spin or spin–orbit coupling each holds two electrons. HSE06's solid reservoirs have r²SCAN+rVV10's cells, which are scaled to its own minimum unless they hold layers, chains or molecules. In a limit that is rich in one of the host's elements, the monolayer sets the other's, and no further compound is considered. A method in which the monolayer is unstable against its elements has no such limits. Heights count from the bent sheet, and nearest atoms are in Å from the defect's middle, with z along the normal. Moments are Hirshfeld's. A small v is a vacancy.", "notes": ["In HSE06 and r²SCAN+rVV10 neutral Nb_ad is metastable, since the same atoms are lower as another defect, which is described at the end. No barrier between them was calculated, and no other neutral value is of that form.", "Nb_ad(-1) is counted, in r²SCAN+rVV10 and the runs that start from it, with a net spin of 4 μB.", "In r²SCAN+rVV10 the level to the charge +2 lies well inside the valence band, and isn't listed.", "In HSE06 the level to the charge -2 lies well inside the conduction band, and isn't listed.", "In the screened hybrid the charge -1 is stable over less than 0.15 eV, which is within the method's error."], "host_values": {"lattice_constants_Å": {"HSE06": [3.281], "r²SCAN+rVV10": [3.304], "rev-vdW-DF2": [3.304]}, "bonds_in_HSE06_Å": {"Mo–Se": [2.51]}, "band_gap_eV": {"HSE06": 1.98, "screened hybrid": 2.44, "r²SCAN+rVV10": 1.57, "rev-vdW-DF2": 1.49, "r²SCAN+rVV10 with spin–orbit coupling": 1.46, "G₀W₀ from r²SCAN, on HSE06's structure": 2.18}, "valence_band_from_the_vacuum_eV": {"HSE06": -5.72, "screened hybrid": -5.99, "r²SCAN+rVV10": -5.58, "rev-vdW-DF2": -5.53, "r²SCAN+rVV10 with spin–orbit coupling": -5.48}, "static_screening_length_in_r²SCAN+rVV10_Å": 49.5, "carriers_trapped_by_the_perfect_sheet": {"about": "In the same cells and methods, the sheet with no defect was searched for a pair of holes or of electrons that traps itself, from joined atoms and broken bonds, and in HSE06 for a single carrier, from a few distortions. A positive depth means that they are lower trapped than in the band, and a negative one that the state is metastable. No barrier to trapping was calculated, and none of this was checked against a measurement.", "states": [{"carriers": "an electron", "structure_in_HSE06": "No bond is made or broken. The largest moment is 0.53 μB, on Mo.", "transition": "(0/-1)", "below_the_conduction_band_eV": {"HSE06": -0.29, "screened hybrid": -0.07}}]}, "formation_energy_eV_per_formula_unit": {"HSE06": -2.31, "r²SCAN+rVV10": -2.05, "rev-vdW-DF2": -1.85}}, "formation_energy_when_neutral_eV": {"caution": "Some of these results are doubtful; see the notes after them.", "from bcc Nb": {"HSE06": 4.48, "r²SCAN+rVV10": 4.55, "rev-vdW-DF2": 4.86}, "notes_on_the_results": {"caution": ["At the charge 0 the same atoms were 1.8 eV lower as another defect, in HSE06, which isn't counted."]}}, "energy_released_as_the_free_neutral_atom_joins_the_sheet_eV": {"HSE06": 1.67, "r²SCAN+rVV10": 2.21, "rev-vdW-DF2": 2.48}, "charge_with_the_Fermi_level_at_mid_gap": {"HSE06": "+1 or 0", "screened hybrid": "0", "r²SCAN+rVV10": "0", "rev-vdW-DF2": "0"}, "charges_stable_within_the_gap": {"HSE06": [1, 0], "screened hybrid": [1, 0, -1]}, "charge_transition_levels": [{"transition": "(+1/0)", "caution": "Some of these results are doubtful; see the notes after them.", "from_the_vacuum_eV": {"HSE06": -4.79, "screened hybrid": -4.87, "r²SCAN+rVV10": -4.95, "rev-vdW-DF2": -5.03, "r²SCAN+rVV10 with spin–orbit coupling": -4.94}, "above_the_valence_band_eV": {"HSE06": 0.94, "screened hybrid": 1.11, "r²SCAN+rVV10": 0.63, "rev-vdW-DF2": 0.5, "r²SCAN+rVV10 with spin–orbit coupling": 0.54}, "below_the_conduction_band_eV": {"HSE06": 1.04, "screened hybrid": 1.32, "r²SCAN+rVV10": 0.94, "rev-vdW-DF2": 0.99, "r²SCAN+rVV10 with spin–orbit coupling": 0.92}, "notes_on_the_results": {"caution": ["At the charge +1 the same atoms were 1.1 eV lower as another defect, in HSE06, which isn't counted. At the charge 0 the same atoms were 1.8 eV lower as another defect, in HSE06, which isn't counted."]}}, {"transition": "(0/-1)", "caution": "Some of these results are doubtful; see the notes after them.", "from_the_vacuum_eV": {"HSE06": -3.48, "screened hybrid": -3.57, "r²SCAN+rVV10": -3.67, "rev-vdW-DF2": -3.86, "r²SCAN+rVV10 with spin–orbit coupling": -3.66}, "above_the_valence_band_eV": {"HSE06": 2.25, "screened hybrid": 2.41, "r²SCAN+rVV10": 1.91, "rev-vdW-DF2": 1.68, "r²SCAN+rVV10 with spin–orbit coupling": 1.82}, "below_the_conduction_band_eV": {"HSE06": -0.27, "screened hybrid": 0.02, "r²SCAN+rVV10": -0.34, "rev-vdW-DF2": -0.18, "r²SCAN+rVV10 with spin–orbit coupling": -0.35}, "notes_on_the_results": {"caution": ["In HSE06 and the screened hybrid the perfect sheet's own level for trapped electrons is deeper than this one or within 0.2 eV of it, so in this step the defect holds them little better, if at all. At the charge -1, r²SCAN+rVV10 has another shape or spin than HSE06, and rev-vdW-DF2 starts from that. At the charge 0 the same atoms were 1.8 eV lower as another defect, in HSE06, which isn't counted. At the charge -1 the same atoms were 2.8 eV lower as another defect, in HSE06, which isn't counted."]}}], "agreement_of_the_methods": "HSE06, r²SCAN+rVV10 and rev-vdW-DF2 agree on the sign of the formation energy from the elements, and span 0.38 eV, or 8% of the largest. HSE06, screened hybrid, r²SCAN+rVV10 and rev-vdW-DF2 agree on its charge at mid-gap, though a level lies close to there. From the vacuum, the 4 functionals' (+1/0) levels span 0.24 eV, or 12% of HSE06's gap. From the vacuum, the 4 functionals' (0/-1) levels span 0.38 eV, or 19% of HSE06's gap.", "states": [{"charge": 1, "method": "HSE06", "net_spin_μB": 4, "structure": "One Nb lies 1.60 Å beyond the sheet's outer plane of atoms, in line with a site of Mo along the normal, with 3 Se at 2.55 Å and 1 Mo at 3.18 Å.", "largest_moments_μB": ["Nb 2.86", "Mo 0.18", "Mo 0.16", "Mo 0.16", "Mo 0.12", "Se 0.12", "Se 0.12"], "Bader_charges_e": ["Nb +0.99"], "one_electron_levels_in_the_gap_eV": {"HSE06": ["0.51: up, filled, 51% on Nb, 27% on Se, 22% on Mo", "0.72: up, filled, 46% on Nb, 31% on Mo, 23% on Se", "1.60: up, empty, 36% on Mo, 36% on Nb, 28% on Se", "1.85: up, empty, 50% on Nb, 30% on Mo, 20% on Se", "1.85: down, empty, 70% on Mo, 25% on Se, 5% on Nb"], "r²SCAN+rVV10 with spin–orbit coupling": ["0.47: filled", "0.54: filled", "0.93: empty", "1.32: empty", "1.37: empty", "1.41: empty"]}, "charge_correction_eV": 0.89, "nearest_atoms": ["Nb 0.00 0.00 3.32", "Se -1.71 -0.98 1.70", "Se 1.75 -1.04 1.78", "Se -0.03 2.04 1.78", "Mo 0.01 0.01 0.14"]}, {"charge": 0, "method": "HSE06", "net_spin_μB": 5, "structure": "One Nb lies 1.48 Å beyond the sheet's outer plane of atoms, in line with a site of Mo along the normal, with 3 Se at 2.49 Å and 1 Mo at 3.04 Å.", "largest_moments_μB": ["Nb 2.85", "Mo 0.63", "Mo 0.15", "Mo 0.15", "Mo 0.15", "Mo 0.15", "Mo 0.15"], "Bader_charges_e": ["Nb +0.90"], "one_electron_levels_in_the_gap_eV": {"HSE06": ["0.22 (×2): up, filled, 54% on Nb, 24% on Mo, 22% on Se", "0.92 (×3): up, filled, 37% on Nb, 35% on Mo, 28% on Se"], "r²SCAN+rVV10 with spin–orbit coupling": ["0.21: filled", "0.26: filled", "0.77 (×2): filled", "0.80: filled"]}, "nearest_atoms": ["Nb 0.00 0.00 3.21", "Se 0.00 2.06 1.81", "Se 1.78 -1.03 1.80", "Se -1.79 -1.03 1.80", "Mo 0.00 0.00 0.17"], "next_states_found": [{"higher_by_eV": {"HSE06": 0.13}, "net_spin_μB": 1, "structure": "One Nb lies 0.12 Å beyond the sheet's outer plane of atoms, in a hollow, with 3 Mo at 2.36 and 3.04 (×2) Å and 4 Se at 2.42 (×2), 2.66 and 2.73 Å. Of the host's atoms, these have drawn apart: Mo–Se from 2.51 to 3.69 Å and Mo–Se from 2.51 to 3.70 Å. The sheet bends by 0.2 Å across the cell."}, {"higher_by_eV": {"HSE06": 0.3}, "net_spin_μB": 3, "structure": "One Nb lies 1.42 Å beyond the sheet's outer plane of atoms, in line with a site of Mo along the normal, with 3 Se at 2.47 and 2.50 (×2) Å and 1 Mo at 3.01 Å. Its moments are opposed (a broken-symmetry state), so this isn't a true gap between multiplets."}]}, {"charge": -1, "method": "HSE06", "net_spin_μB": 6, "structure": "One Nb lies 1.55 Å beyond the sheet's outer plane of atoms, in line with a site of Mo along the normal, with 3 Se at 2.51 Å and 1 Mo at 3.18 Å.", "largest_moments_μB": ["Nb 3.16", "Mo 1.14", "Mo 0.16", "Mo 0.16", "Mo 0.16", "Se 0.15", "Se 0.15"], "Bader_charges_e": ["Nb +0.70"], "one_electron_levels_in_the_gap_eV": {"HSE06": ["0.49 (×2): up, filled, 57% on Nb, 21% on Mo, 21% on Se", "1.01: up, filled, 53% on Nb, 27% on Se, 20% on Mo", "1.22 (×2): up, filled, 44% on Mo, 28% on Nb, 28% on Se", "1.64: up, filled, 44% on Nb, 38% on Mo, 18% on Se"], "r²SCAN+rVV10 with spin–orbit coupling": ["0.51: filled", "0.59: filled", "0.89: filled", "0.96: filled", "1.02: filled", "1.29: filled"]}, "charge_correction_eV": 0.76, "nearest_atoms": ["Nb 0.00 0.00 3.27", "Se 0.00 2.04 1.81", "Se 1.77 -1.02 1.82", "Se -1.77 -1.02 1.81", "Mo 0.00 0.00 0.09"]}], "lowest_neutral_shapes_of_the_search": [{"method": "r²SCAN+rVV10, roughly, in the small cell", "above_the_lowest_eV": 0.0, "net_spin_μB": 5, "structure": "One Nb lies 1.48 Å beyond the sheet's outer plane of atoms, in line with a site of Mo along the normal, with 3 Se at 2.50 Å and 1 Mo at 3.06 Å."}, {"method": "r²SCAN+rVV10, roughly, in the small cell", "above_the_lowest_eV": 0.12, "net_spin_μB": 1, "structure": "One Nb lies 0.10 Å beyond the sheet's outer plane of atoms, in a hollow, with 3 Mo at 2.38, 3.02 and 3.05 Å and 4 Se at 2.42 (×2), 2.66 and 2.75 Å. Of the host's atoms, these have drawn apart: Mo–Se from 2.53 to 3.73 Å and Mo–Se from 2.53 to 3.76 Å."}, {"method": "r²SCAN+rVV10, roughly, in the small cell", "above_the_lowest_eV": 0.33, "net_spin_μB": 3, "structure": "One Nb lies 1.39 Å beyond the sheet's outer plane of atoms, in line with a site of Mo along the normal, with 3 Se at 2.45 and 2.48 (×2) Å and 1 Mo at 3.00 Å."}, {"method": "r²SCAN+rVV10, roughly, in the small cell", "above_the_lowest_eV": 0.54, "net_spin_μB": 5, "structure": "One Nb lies 1.85 Å beyond the sheet's outer plane of atoms, in a hollow, with 3 Se at 2.55 and 2.71 (×2) Å."}], "the_same_neutral_atoms_as_another_defect": {"lower_by_eV": {"HSE06": 1.76, "r²SCAN+rVV10": 1.79}, "method": "HSE06", "net_spin_μB": 1, "structure": "One Se lies 2.25 Å outwards and 0.57 Å sideways from a site of Se, with 1 Nb at 2.31 Å. From it, that site's other neighbours are 3 Mo at 4.08 and 4.58 (×2) Å. One Nb lies 0.36 Å outwards and 0.74 Å sideways from a site of Se, with 5 Se at 2.31, 2.64 (×2) and 3.34 (×2) Å and 4 Mo at 2.68 (×2), 3.21 and 3.63 Å."}, "run_times": ["r²SCAN+rVV10 single point in our DFT code (48 atoms): 16 s on 4 vCPUs (AMD EPYC).", "r²SCAN+rVV10 rough relaxations of the search, up to eight in turn, in our DFT code, 27 runs (49 atoms): 40 to 5,361 s each on 4 vCPUs (AMD EPYC 9755).", "relaxations with a learned potential, and not DFT (49 atoms): 3 s on one shared H100.", "r²SCAN+rVV10 single point in our DFT code, 5 runs (108 to 109 atoms): 37 to 224 s each on 16 vCPUs (AMD EPYC, AMD EPYC 9755).", "r²SCAN+rVV10 relaxation in our DFT code, 16 runs (109 atoms): 122 to 989 s each on 16 vCPUs (AMD EPYC 9755, Intel Xeon 6975P-C, Intel Xeon Platinum 8488C).", "HSE06 single point in our DFT code (108 atoms): 18 s on one H200.", "HSE06 relaxation in our DFT code, 17 runs (109 atoms): 13 to 99 s each on one H100.", "r²SCAN+rVV10 search for a lower electronic state in our DFT code, 5 runs (109 atoms): 349 to 740 s each on 16 vCPUs (AMD EPYC 9755, Intel Xeon 6975P-C).", "HSE06 search for a lower electronic state in our DFT code, 5 runs (109 atoms): 49 to 68 s each on one H100.", "screened hybrid single point in our DFT code (108 atoms): 23 s on one H200.", "screened hybrid single point with a search for a lower electronic state in our DFT code, 4 runs (109 atoms): 123 to 154 s each on one H100.", "rev-vdW-DF2 single point in our DFT code (108 atoms): 30 s on 16 vCPUs (AMD EPYC).", "rev-vdW-DF2 relaxation with a search for a lower electronic state in our DFT code, 4 runs (109 atoms): 237 to 496 s each on 16 vCPUs (AMD EPYC 9755, Intel Xeon 6975P-C).", "r²SCAN+rVV10 spin–orbit single point in our DFT code (108 atoms): 14 s on one H200.", "r²SCAN+rVV10 spin–orbit single point with a search for a lower electronic state in our DFT code, 3 runs (109 atoms): 53 to 98 s each on one H100."]}